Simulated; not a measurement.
{"formula": "Nb0.25Mn0.75B2", "space_group": "P6/mmm", "property": "random alloy", "of": {"alloy": "Nb1-xMnxB2", "x": 0.75}, "method": {"name": "r²SCAN on a special quasirandom cell of 60 atoms, at 0 K and without the entropy of mixing", "program": "The DFT code, and icet 4.0 for the arrangement", "known_error": "We have no test on such alloys, and in our tests on eight alloys of two metals, the mixing energy missed the measured or fitted one by 17 meV per atom on average, and by 48 in Cu–Au."}, "notes": ["In our tests on metals, r²SCAN made strong magnets' moments 14% too large on average, and gave moments to many that have no magnetic order, which can also shift a mixing energy.", "The distances are means over each shared site's 12 nearest atoms.", "Our list of phases has no other structure of this formula, so none was compared."], "values": {"mixing_energy_meV_per_atom": 39.7, "interaction_parameter_eV_per_shared_site": 0.635, "formation_energy_eV_per_atom": -0.4, "net_spin_moment_μB_per_atom": null, "mean_sizes_of_spin_moments_in_atomic_spheres_μB": {"Mn": 3.07}, "density_g_per_cm3": 5.65, "volume_Å3_per_atom": 8.42, "volume_above_vegards_law_percent": 2.7, "mean_nearest_neighbour_distances_Å": {"Nb–B": 2.4, "Mn–B": 2.35}}, "structure": {"cell": {"a": 3.025, "c": 3.189}, "sites": [[{"Nb": 0.25, "Mn": 0.75}, "1a", 0, 0, 0], ["B", "2d", "1/3", "2/3", 0.5]], "relaxed_in": "r²SCAN", "starting_structure": "one between the relaxed NbB2 and MnB2, both begun in the structure of NbB2, which is a calculated one from the Materials Project"}, "ground_state": {"method": "r²SCAN", "program": "dft", "energy_above_hull_meV_per_atom": 55}, "notes_on_the_results": {"notes": ["Among measured and predicted phases the hull is of MnB4 (Pnnm), MnB (Pnma) and Nb5B12 (R-3m), and lies 15 meV per atom below the end members in this structure, from which the mixing energy is taken.", "The mixing energy takes the end members on the cell's own k-points, and would be 39.7 meV per atom with them on their usual meshes. In our tests on small cells of metals, the k-points left errors of up to 4 meV per atom in the mixing energy.", "The cell's spins were started in the antiferromagnetic order that was found for MnB2. No other start was tried, so a lower state may exist, and a real alloy's spins may be disordered. The mixing energy is taken from each end member's own lowest state, which for NbB2 has no moments.", "The cell's net moment of 0.04 μB per atom doesn't count as a value, since it depends on how this one arrangement shares the atoms between the two directions of spin.", "The structure is the supercell's average, in NbB2's symmetry, and the atoms lie up to 0.14 Å from its sites. A learned potential took the relaxation's first steps, and DFT finished it.", "The formation energy is relative to antiferromagnetic δ-Mn (lower in r²SCAN than its usual form), bcc Nb and α-rhombohedral B."]}, "run_times": {"this_property": ["r²SCAN single point, 17 runs: from 2 s (3 atoms, 11×11×11 k-mesh, light settings) to 27 s (3 atoms, 3,600 k-points) on 4 vCPUs, summing to 2.8 min.", "r²SCAN single point, 2 runs (spin-polarised): 19 s (6 atoms, 1,800 k-points) and 4.2 min (60 atoms, 180 k-points) on 16 vCPUs (AMD EPYC).", "r²SCAN relaxation, 5 runs: from 4 s (3 atoms, 1,584 k-points, 6 steps) to 15 s (3 atoms, 1,911 k-points, spin-polarised, 9 steps) on 4 vCPUs (AMD EPYC), summing to 52 s.", "r²SCAN relaxation, 4 runs (spin-polarised): from 9 s (6 atoms, 792 k-points, 9 steps) to 4.6 min (60 atoms, 100 k-points, 5 steps) on 16 vCPUs (AMD EPYC), summing to 5.0 min.", "r²SCAN single point with band energies, 3 runs: from 6 s (3 atoms, 2,028 k-points, bands at 540 k-points) to 10 s (6 atoms, 2,048 k-points, bands at 40 k-points, spin-polarised) on 4 vCPUs (AMD EPYC), summing to 26 s.", "r²SCAN single point with band energies, 2 runs (6 atoms, 2,048 k-points, spin-polarised): 8 s (bands at 330 k-points) and 9 s (bands at 1,046 k-points) on 16 vCPUs (AMD EPYC).", "The learned potential PET-OMat, first guess at the structure, which DFT may not use (3 atoms): 8 s on 4 vCPUs (Intel Xeon).", "The learned potential PET-OMat, relaxations of the shaken end members, with the choice of their supercell (60 atoms): 14 s on 4 vCPUs (Intel Xeon).", "icet and the learned potential PET-OMat, search for a special quasirandom structure, and its relaxation to start DFT from (60 atoms): 22 s on 4 vCPUs (Intel Xeon).", "Together these used 3.0 vCPU-hours.", "Its runs, timed or not, include those on its pure end members."]}}